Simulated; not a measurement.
{"formula": "Hf3Zr3CoGa2", "space_group": "P-62m", "property": "a calculation that gave no result", "of": {"calculation": "magnetocrystalline anisotropy", "settings": {"functional": "r2SCAN", "self-consistent": false}}, "method": {"name": "magnetocrystalline anisotropy, for the crystal as relaxed in r²SCAN", "program": "dft"}, "notes": ["The remaining notes are on the crystal's structure and ground state.", "r²SCAN puts the magnetic metals Cr, Fe and Co too low in energy beside many of their compounds, so one that has been made can seem unstable, most of all where that element is among its competing phases."], "caution": "The crystal's structure or ground state is in some doubt; see the notes after the results.", "structure": {"cell": {"a": 7.794, "c": 3.321}, "sites": [["Hf", "3f", 0.4023, 0, 0], ["Zr", "3g", 0.7499, 0, 0.5], ["Co", "1a", 0, 0, 0], ["Ga", "2d", "1/3", "2/3", 0.5]], "relaxed_in": "r²SCAN", "starting_structure": "a calculated one from the Open Quantum Materials Database"}, "ground_state": {"method": "r²SCAN", "program": "dft", "energy_above_hull_meV_per_atom": 62, "magnetic_order": "ferromagnetic"}, "notes_on_the_results": {"notes": ["The anisotropy is not settled, since the spins' response to spin–orbit coupling could not be solved.", "The remaining notes are on the crystal's structure and ground state.", "Another structure of this formula, one from OQMD in space group P-62m too but with its atoms arranged differently, lies 49 meV per atom below the crystal.", "DFT often gives a metal weak moments that the real one lacks, so this one's may not be real."]}, "run_times": {"this_calculation": ["r²SCAN single point with force-theorem magnetic anisotropy, stopped by an error (9 atoms, 275 k-points, spin-polarised): 67 s on 16 vCPUs (Intel Xeon)."]}}